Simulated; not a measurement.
{"step": "Co(CH3C(CH2)CH3)(tmeda)Cl* → Co(tmeda)Cl* + CH3C(CH2)CH3*", "abbreviations": {"tmeda": "tetramethylethylenediamine, C6H16N2"}, "face": "CoAl(110)", "about": "Part of a network of reactions for the thermal atomic layer deposition of CoAl on itself. The slab was cut from the crystal at rev-vdW-DF2's lattice (a = 2.839 Å), and is 6.2 Å thick, with its lowest 50% of atoms held and Al and Co outermost. It's the face that NiAl and RhAl have lowest in rev-vdW-DF2, and its surface energy is 5% above that of CoAl's own lowest, (210), at the middle of the film's range of chemical potentials. In rev-vdW-DF2's tests of this slab with Cl, CO and an adatom, a finer k-mesh than the energies' moved an energy of adsorption by up to 0.02 eV (0.8%), a wider cell (where the site was the same) by 0.006 eV (0.3%), and more held layers by 0.04 eV (1.9%), where the percentages are of those energies' mean size. The clean slab has no moment in rev-vdW-DF2, but r²SCAN+rVV10 has a magnetic state that is 41 meV an atom lower, which isn't used.", "method": "Plane-wave PAW DFT in our DFT code. rev-vdW-DF2 made the structures and vibrations, from starts that learned potentials proposed, and r²SCAN+rVV10, optB88-vdW and RPBE are single points on those structures. optB88-vdW is close kin to rev-vdW-DF2, so their agreement shows little, and RPBE has no dispersion, so it binds large fragments too weakly. A star marks what is adsorbed. Each fragment is alone in its cell on a clean face, where a film that grows is crowded and rough. Energies are electronic, with no zero-point energy unless they say so. The slab is Al56Co56, with its lowest 56 atoms held, in a cell of 1.60 nm² by 25 Å, with a dipole correction. Its k-mesh is 2×2 shifted for structures and 2×2 shifted for energies, which are extrapolated from a Gaussian smearing of 0.2 eV. Each energy had a search for lower electronic states. rev-vdW-DF2's also tested for a magnet, and the other methods have spin only where it found one. Wavenumbers are with the slab held still, so by the reduced mass the stretch of a bond to one of its atoms is too low, by up to about half where that atom is much the lighter. Reactants and products are each at their lowest found, and apart, from runs that aren't among those timed here. Atoms count as bonded within 1.22 times the sum of their covalent radii plus 0.1 Å, and hollows of different stacking aren't told apart.", "search": "The learned potential PET-MAD began 32 scans, and refined the lowest, which it also tried at 24 other places. Another learned potential climbed from 32 copies of the lowest tops. A second search began from a low pose of Co(CH3C(CH2)CH3)(tmeda)Cl* that DFT had relaxed, and DFT also tried pulling that apart. DFT tried 2 of the lowest paths, and a lower one may exist. Moves between sites and conformers are taken to be faster than the step. One calculator jumped between all these structures, which is the likely cause of any warning on its trajectory's energy.", "known_errors": ["Against 15 barriers of small molecules on Ru, Rh, Ir and NiAl, derived from measurements (three are those of functionals that match molecular beams, one of them RPBE), the mean absolute error was 0.41 eV (46% of the mean size) in rev-vdW-DF2, 0.50 (55%) in r²SCAN+rVV10, 0.35 (39%) in optB88-vdW and 0.16 (18%) in RPBE. On average rev-vdW-DF2 put the 7 from the gas 0.56 eV (77%) too low, the 5 splittings on the surface 0.29 eV (31%) too low and the 3 recombinations 0.28 eV (22%) too high. In rev-vdW-DF2, 29 differences between them of over 0.2 eV (0.87 on average) were 58% off, and 86% had the right sign. So rev-vdW-DF2 missed our pass mark (0.2 eV and 25%, with differences under 50% off and 85% right in sign). RPBE met it. Trends between faces are barely tested. No measured case had a halogen, a precursor or a large ligand, or was on Mo or a silicide.", "In all 26 whole reactions that were checked against tabulated enthalpies (of metal halides, carbonyls and RuO₄), all four methods put the way from the gaseous precursor to the film too far uphill, by a mean 1.6 to 1.9 eV a molecule (47% to 57% of the mean size). Their spread doesn't show this error, and how it's shared among the steps is unknown.", "A random 162 steps were searched again on PET-MAD alone, about three times as hard and from another seed. In rev-vdW-DF2 its top was over 0.1 eV lower (about 14% of a typical barrier) in 24, and that much higher in 11. Only 10 of the lower ones were converged saddles that lead to the products, and those were at most 0.5 eV lower.", "As a test of the program alone, VASP made r²SCAN+rVV10 single points on the same structures for 1099 steps of smaller fragments without spin. Its barriers differed from our DFT code's by a mean 0.004 eV (0.6% of their mean size), and by at most 0.03."], "outcome": "The top is a saddle that was converged on DFT's forces, with a negative curvature along its mode. DFT relaxations from its two sides gave the structures before and after it. Those could stop at 0.05 eV/Å, so either may be a shelf and no true minimum.", "top_above_the_reactants_eV": {"optB88-vdW": 0.64, "RPBE": 0.26}, "reaction_energy_eV": {"rev-vdW-DF2": -1.09, "optB88-vdW": -1.14, "RPBE": -1.42, "signs": "agree"}, "rates": {"about": "By transition-state theory, at kT/h over the highest in free energy of the top and the two sides, with no tunnelling, diffusion or count of equivalent paths. Where two fragments meet, a constant is per site, and is to be multiplied by both coverages. The adsorbate's atoms vibrate harmonically on a rigid slab, with imaginary modes and those under 50 cm⁻¹ raised to that, which understates the entropy of what is loosely bound.", "°C": [200, 300, 400], "forward": {"rev-vdW-DF2_zero_point_change_to_the_top_eV": 0.02, "rev-vdW-DF2_prefactor_over_the_top_at_300_°C_per_s": "8.7e+14", "log10_rate_constant_per_s": {"rev-vdW-DF2": [5.8, 7.5, 8.6], "r²SCAN+rVV10": [3.9, 5.9, 7.3], "optB88-vdW": [7.7, 9.1, 10.0], "RPBE": [11.9, 12.5, 12.9], "range": [8.0, 6.6, 5.6], "range_without_RPBE": [3.8, 3.2, 2.7]}}, "backward": {"rev-vdW-DF2_zero_point_change_to_the_top_eV": -0.09, "rev-vdW-DF2_prefactor_over_the_top_at_300_°C_per_s": "1.2e+15", "log10_rate_constant_per_s": {"rev-vdW-DF2": [-4.6, -1.0, 1.5], "r²SCAN+rVV10": [-8.2, -4.0, -1.1], "optB88-vdW": [-3.2, 0.1, 2.4], "RPBE": [-2.0, 1.1, 3.3], "range": [6.2, 5.1, 4.4], "range_without_RPBE": [5.0, 4.1, 3.5]}}}, "in_rev-vdW-DF2": {"apart": {"Co(CH3C(CH2)CH3)(tmeda)Cl*": "Co to 2 Al and 2 Co; C to 1 Al and 2 Co; H to 1 Co (×3); N to 1 Al; Cl to 1 Al and 2 Co", "Co(tmeda)Cl*": "Co to 2 Al and 1 Co; Cl to 1 Co", "CH3C(CH2)CH3*": "C to 1 Al and 2 Co; H to 1 Co; C to 1 Co"}, "along_the_path": {"before": {"eV_against_the_top_on_the_structures_mesh": -0.73, "parting_Co1–C2_Å": 1.96, "bonded": "Co to 1 Al and 2 Co; C to 1 Co; H to 1 Co; N to 1 Al; Cl to 1 Co"}, "top": {"eV_against_the_top_on_the_structures_mesh": 0.0, "parting_Co1–C2_Å": 2.68, "bonded": "Co to 2 Al and 1 Co; C to 1 Co; H to 1 Co; Cl to 1 Al and 2 Co"}, "after": {"eV_against_the_top_on_the_structures_mesh": -0.53, "parting_Co1–C2_Å": 4.13, "bonded": "Co to 2 Al and 2 Co; Cl to 2 Co"}}, "at_the_top": {"bonds_to_the_slab_Å": {"Co1–Al(s)": [2.35, 2.54], "Co1–Co(s)": [2.5], "C2–Co(s)": [2.23], "H3–Co(s)": [1.64], "Cl38–Co(s)": [2.38, 2.48], "Cl38–Al(s)": [2.73]}, "own_bonds_Å": {"C2–H3": 1.19, "C2–C5": 1.38, "C5–C6": 1.5, "C5–C10": 1.51, "C14–N18": 1.46, "N18–C19": 1.46, "N18–C23": 1.47, "C23–C26": 1.53, "Co1–N29": 2.12, "C26–N29": 1.49, "N29–C30": 1.48, "N29–C34": 1.48, "Co1–Cl38": 2.39}, "bader_charge_e": -0.8, "bader_charges_e": {"Co1": -0.06, "C2": -0.21, "C5": -0.03, "C6": 0.0, "C10": 0.03, "C14": 0.32, "N18": -0.96, "C19": 0.32, "C23": 0.33, "C26": 0.28, "N29": -0.95, "C30": 0.31, "C34": 0.28, "Cl38": -0.61}, "work_function_eV": {"clean": 5.01, "with_it": 3.58}, "d_band_centre_of_the_bonded_atoms_when_clean_eV": -0.72, "moment_of_the_cell_μB": 2.41, "largest_move_of_a_slab_atom_Å": 0.21, "wavenumbers_cm-1": "117i 30 48 56 57 61 71 84 90 97 113 115 119 128 135 142 152 166 175 186 196 210 228 230 244 255 274 291 321 373 375 402 415 426 437 463 466 558 646 759 793 808 842 864 923 969 987 991 1017 1022 1028 1032 1036 1038 1079 1082 1105 1145 1152 1159 1199 1229 1245 1255 1295 1301 1314 1344 1355 1359 1372 1381 1390 1404 1411 1414 1417 1419 1424 1427 1430 1435 1438 1443 1445 1448 1450 1458 1491 1557 1991 2767 2806 2814 2824 2892 2898 2907 2914 2950 2958 2959 2964 2972 2978 2984 2992 3002 3003 3013 3017 3024 3035 3073", "structure_Å": "Co1 0.00 0.00 1.80; C2 -0.72 -2.55 2.17; H3 -1.57 -3.11 1.57; H4 0.26 -3.02 2.25; C5 -1.23 -2.13 3.38; C6 -2.67 -1.74 3.55; H7 -2.81 -1.04 4.39; H8 -3.28 -2.63 3.79; H9 -3.09 -1.28 2.65; C10 -0.44 -2.42 4.63; H11 -0.73 -3.42 5.00; H12 0.64 -2.45 4.44; H13 -0.65 -1.72 5.45; C14 -3.82 4.91 3.47; H15 -3.91 5.13 4.55; H16 -3.07 5.58 3.02; H17 -4.79 5.13 2.99; N18 -3.47 3.52 3.21; C19 -4.52 2.63 3.68; H20 -4.30 1.58 3.42; H21 -5.46 2.89 3.19; H22 -4.66 2.70 4.79; C23 -2.15 3.20 3.76; H24 -2.19 3.04 4.86; H25 -1.49 4.06 3.58; C26 -1.61 1.98 3.00; H27 -1.60 2.27 1.93; H28 -2.30 1.13 3.09; N29 -0.24 1.47 3.31; C30 -0.18 0.90 4.67; H31 -0.24 1.70 5.43; H32 -1.02 0.22 4.82; H33 0.76 0.36 4.80; C34 0.78 2.54 3.21; H35 0.68 3.07 2.26; H36 1.78 2.08 3.26; H37 0.68 3.25 4.05; Cl38 2.31 -0.62 1.89; Al(s) 1.03 1.36 -0.08; Al(s) -1.30 -0.34 -0.13; Co(s) 1.13 -1.14 -0.11; Co(s) -1.18 -2.79 0.01; Al(s) 3.48 -2.10 -0.08; Co(s) 3.34 0.42 -0.11"}}, "notes": ["Whatever has over nine atoms other than H is in a wider cell than the rest. Each energy is taken against its own cell's clean slab."], "doubts": ["Some of these results are doubtful; see the notes after them."], "notes_on_the_results": {"doubts": ["Co(CH3C(CH2)CH3)(tmeda)Cl* has a moment, but r²SCAN+rVV10 would make the whole slab a magnet. So that method ran without spin, and its energy includes rev-vdW-DF2's change with spin, of -0.05 eV.", "Co(tmeda)Cl* has a moment, but r²SCAN+rVV10 would make the whole slab a magnet. So that method ran without spin, and its energy includes rev-vdW-DF2's change with spin, of -0.22 eV.", "The top has a moment, but r²SCAN+rVV10 would make the whole slab a magnet. So that method ran without spin, and its energy includes rev-vdW-DF2's change with spin, of -0.25 eV."]}, "run_times": ["a search for a fragment's poses with the learned potential PET-MAD (150 atoms): 1,753 s on 16 vCPUs (AMD EPYC).", "a search for a step's saddles with the learned potential PET-MAD, 2 runs (150 atoms): 3,510 to 4,486 s each on 16 vCPUs (Intel Xeon).", "rev-vdW-DF2 search for a saddle and its ends in our DFT code, with the learned potential PET-MAD choosing the steps, 5 runs (150 atoms): 3,606 to 31,958 s each on 16 vCPUs (AMD EPYC, Intel Xeon).", "rev-vdW-DF2 relaxation of a slab in our DFT code (112 atoms): 90 s on 16 vCPUs (AMD EPYC).", "rev-vdW-DF2 single point on a slab in our DFT code, with a search for lower electronic states, 4 runs (112 to 150 atoms): 39 to 1,144 s each on 16 vCPUs (AMD EPYC, Intel Xeon).", "r²SCAN+rVV10 single point on a slab in our DFT code, with a search for lower electronic states, 2 runs (112 to 150 atoms): 229 to 332 s each on 16 vCPUs (AMD EPYC, Intel Xeon).", "optB88-vdW single point on a slab in our DFT code, with a search for lower electronic states, 2 runs (112 to 150 atoms): 59 to 2,070 s each on 16 vCPUs (AMD EPYC, Intel Xeon).", "RPBE single point on a slab in our DFT code, with a search for lower electronic states, 2 runs (112 to 150 atoms): 37 to 2,006 s each on 16 vCPUs (AMD EPYC, Intel Xeon).", "searches for saddles and their ends with a learned potential, and not DFT (150 atoms): 24 s on one shared H100.", "rev-vdW-DF2 relaxation of a held top in our DFT code, with the learned potential PET-MAD choosing the steps (150 atoms): 645 s on 16 vCPUs (Intel Xeon).", "rev-vdW-DF2 force constants of an adsorbate by finite differences in our DFT code, 7 runs (150 atoms): 1,282 to 4,931 s each on 16 vCPUs (AMD EPYC, Intel Xeon)."]}